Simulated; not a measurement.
{"formula": "SrCa12Zn6", "space_group": "Im-3", "property": "plasma frequency and Fermi velocity", "method": {"name": "r²SCAN", "program": "The DFT code and BoltzTraP2 26.3.1", "known_error": "In our tests on 28 metals, its plasma frequencies missed the measured ones by 13% in the median and were mostly too high, most of all in the magnets Fe and FeSn, at 1.7 and 2.6 times the measured."}, "notes": ["BoltzTraP2 interpolated the bands from 923 irreducible k-points. The sums over the Fermi surface are at 300 K, without spin–orbit coupling. The plasma frequency is Drude's, unscreened. All electrons are taken to have one mean free path λ, which isn't calculated. Correlations that make electrons heavier are left out."], "structure": {"cell": {"a": 10.858}, "sites": [["Sr", "2a", 0, 0, 0], ["Ca", "24g", 0, 0.1912, 0.306], ["Zn", "12e", 0.1129, 0, 0.5]], "relaxed_in": "r²SCAN", "starting_structure": "a calculated one from the Alexandria database"}, "values": {"plasma_frequency_eV": 2.06, "rms_fermi_velocity_1e5_m_per_s": 2.7, "resistivity_times_mean_free_path_1e-16_ohm_m2": 33.8}, "ground_state": {"method": "r²SCAN", "program": "dft", "energy_above_hull_meV_per_atom": 54, "magnetic_order": "none"}, "notes_on_the_results": {"notes": ["On their own k-mesh, these sums have 0.75 states per eV and atom at the Fermi level."]}, "run_times": {"this_property": ["r²SCAN single point with band energies, 11 runs (19 atoms, 5×5×5 k-mesh): from 11 s (bands at 24 k-points) to 2.3 min (bands at 923 k-points) on 16 vCPUs, summing to 7.6 min.", "BoltzTraP2, band interpolation and Boltzmann transport, 6 runs (19 atoms): from 2 s (11 bands, 11 irreducible k-points) to 12 s (13 bands, 923 irreducible k-points) on 4 vCPUs (Intel Xeon), summing to 27 s.", "Together these used 2.1 vCPU-hours."]}}